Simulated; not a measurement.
{"formula": "LiVO2", "space_group": "R-3m", "property": "sound speeds, the Debye temperature, and rough estimates of the thermal conductivity", "method": {"name": "Christoffel's equation for sound, starting from the crystal as relaxed in r²SCAN", "program": "VASP 6.6.1", "run_in": "r²SCAN", "by_quantity": ["Debye temperature, longitudinal speed of sound, transverse speed of sound: r²SCAN, from the elastic constants"], "in_general": "The elastic constants, from strained cells in the ground state's own method, give the speeds and the Debye temperature. Cahill's model gives the conductivity of a glass, and Slack's formula a rough one for the crystal, with no scattering calculated and the anharmonicity guessed from Poisson's ratio. In our test on 51 measured crystals, with r²SCAN's elastic constants, Slack's was typically off by a factor of 2.6, either way. The ground state's own program gives the stresses. Our own scripts fit the elastic constants to them, and apply the published formulas."}, "values": {"longitudinal_sound_speed_of_a_polycrystal_in_km/s": 7.66, "shear_sound_speed_of_a_polycrystal_in_km/s": 4.5, "Debye_mean_of_the_sound_speeds_in_km/s": 4.95, "highest_sound_speed_in_any_direction_in_km/s": 8.34, "lowest_sound_speed_in_any_direction_in_km/s": 3.77, "acoustic_impedance_of_a_polycrystal_in_MRayl": 32.5, "Debye_temperature_from_the_elastic_constants_in_K": 714, "least_lattice_thermal_conductivity_at_300_K_by_Cahill's_model_in_W/(m_K)": 1.59, "lattice_thermal_conductivity_at_300_K_by_Slack's_formula_in_W/(m_K)": 35.1}, "structure": {"cell": {"a": 2.892, "c": 14.563}, "sites": [["Li", "3a", 0, 0, 0], ["V", "3b", 0, 0, 0.5], ["O", "6c", 0, 0, 0.2445]], "relaxed_in": "r²SCAN", "starting_structure": "a calculated one from the Materials Project"}, "notes_on_the_results": {"notes": ["Sound, from the elastic constants by VASP's r²SCAN: in a polycrystal 7.66 km/s lengthwise and 4.50 in shear, from a bulk modulus of 134 GPa, a shear modulus of 86.1 GPa and a density of 4.24 g/cm³. Its acoustic impedance is 32.5 MRayl.", "The three waves' speeds in km/s are 8.31, 5.11 and 3.77 along a; 7.64, 3.84 and 3.84 along c. Over all directions they range from 3.77 to 8.34.", "Debye temperature: 714 K, from a mean speed of 4.95 km/s, which is over the single crystal's directions and weights the slowest waves most.", "Cahill's model gives 1.59 W/(m K) at 300 K for the conductivity that its lattice would have as a glass, which is roughly the least that it could have.", "Slack's formula gives 35 W/(m K) at 300 K, for 4 atoms in the primitive cell and a Grüneisen parameter of 1.43, which is only guessed from Poisson's ratio, 0.24. No scattering of phonons was calculated."]}, "run_times": {"this_calculation": ["The learned potential PET-OMat, finite-difference Hessian to precondition DFT's relaxation, 9 runs (8 atoms): 11 to 15 s each on 4 vCPUs (AMD EPYC), summing to 2.1 min.", "VASP, r²SCAN relaxation in a fixed cell for the elastic constants, 5 runs (8 atoms, 686 k-points, spin-polarised): from 8.5 min (2 steps) to 21 min (4 steps) on 16 vCPUs (AMD EPYC), summing to 75 min.", "VASP, r²SCAN relaxation in a fixed cell for the elastic constants, 4 runs (8 atoms, 686 k-points, spin-polarised): from 13 min (3 steps) to 22 min (4 steps) on 32 vCPUs, summing to 72 min.", "Together these used 59 vCPU-hours."]}}